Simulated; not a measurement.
{"formula": "InS", "space_group": "Pnnm", "property": "quasiparticle band gap", "method": {"name": "G₀W₀ from r²SCAN, without phonons or spin–orbit coupling, but for the values that name the coupling", "program": "dft", "known_error": "In our tests on 16 semiconductors with heavy atoms, none an oxide, G₀W₀ from r²SCAN missed the measured band gap by 0.2 eV on average without spin–orbit coupling, and by 0.13 with it."}, "notes": ["For the gap with spin–orbit coupling, each band edge is moved as the coupling moves it in r²SCAN.", "The DFT code gives the quasiparticle levels, and our own scripts extrapolate them in plane waves and k-points and interpolate them onto a denser mesh of k-points.", "Coordinates of k are in the reciprocal axes of the conventional cell."], "structure": {"cell": {"a": 4.706, "b": 10.657, "c": 3.964}, "sites": [["In", "4g", 0.124, 0.1194, 0], ["S", "4g", 0.042, 0.6552, 0]], "relaxed_in": "r²SCAN", "starting_structure": "a calculated one from the Materials Project"}, "values": {"band_gap_eV": 2.37, "gap_type": "indirect", "valence_top_at": "near k = (0.34, 0, 0)", "conduction_bottom_at": "near k = (0, 0.27, 0)", "least_direct_gap_eV": 2.68, "least_direct_gap_at": "near k = (0, 0.25, 0)", "numerical_error_eV": 0.07, "quasiparticle_weight_at_valence_top": 0.76, "quasiparticle_weight_at_conduction_bottom": 0.79, "gap_between_the_same_states_in_r²SCAN_eV": 1.79, "gap_between_the_same_states_with_bare_exchange_eV": 7.1, "band_gap_with_spin_orbit_eV": 2.37, "least_direct_gap_with_spin_orbit_eV": 2.68}, "measured": ["The measured band gap is 1.9 eV, an indirect gap, at room temperature, by optical measurements, on a single crystal, taken here to be of the form with space group Pnnm (quoted by Kushwaha et al., arXiv:1309.7485, 2013).", "The measured least direct gap is 2.58 eV, at 10 K, by electroreflectance, on a single crystal (quoted by Kushwaha et al., arXiv:1309.7485, 2013).", "A measured gap includes the effects of vibrations and of spin–orbit coupling, which usually narrow it, and an optical one is lower again by the exciton's binding. Where the gap is indirect, a value that isn't said to be direct or indirect may be the lowest direct gap.", "Measured: band gap 2.07 eV (β, orthorhombic, indirect).", "Measured: band gap 1.9 eV (single crystal, 300 K, optical measurements).", "Measured: band gap 1.9 eV (orthorhombic).", "Measured: smallest direct gap 2.58 eV (orthorhombic, single crystal, 10 K, optical absorption).", "Measured: smallest direct gap 2.44 eV (single crystal, 300 K, optical measurements)."], "ground_state": {"method": "r²SCAN", "program": "dft", "energy_above_hull_meV_per_atom": 0, "band_gap_eV": 1.79, "magnetic_order": "none"}, "notes_on_the_results": {"notes": ["On 64 k-points, with the screening and the empty bands cut off at 100 eV, G₀W₀'s gap is an unconverged 2.30 eV. Extrapolating the mesh, from 32 and 64 points, changes that by +0.01 eV. Extrapolating the basis, by runs with harder PAW files and cutoffs of up to 260 eV on a coarser mesh, and by a remainder that is fitted to higher cutoffs in small cells, changes it by +0.06 eV. An edge lies between the mesh's points, where the correction is interpolated. The numerical error is about ±0.07 eV, mostly from the basis.", "Spin–orbit coupling changes r²SCAN's gap by under 0.02 eV.", "The remaining notes are on the crystal's structure and ground state.", "The crystal's relaxation began in space group P2_1/c with 8 atoms in the primitive cell, and ended within 0.03 Å of the higher symmetry of space group Pnnm."]}, "run_times": {"this_property": ["G₀W₀@r²SCAN quasiparticle energies with their ground state, 4 runs (8 atoms): from 9 s (4 k-points, 489 bands, 100 eV screening cutoff) to 33 s (32 k-points, 489 bands, 100 eV screening cutoff) on 4 vCPUs (AMD EPYC), summing to 82 s.", "G₀W₀@r²SCAN quasiparticle energies with their ground state, 2 runs (8 atoms): 25 s (4 k-points, 1,947 bands, 260 eV screening cutoff) and 31 s (64 k-points, 489 bands, 100 eV screening cutoff) on 16 vCPUs (AMD EPYC).", "r²SCAN single point with band energies, 2 runs (8 atoms, 48 k-points): 6 s (bands at 5 k-points) and 7 s (bands at 20 k-points) on 4 vCPUs (AMD EPYC).", "r²SCAN+SOC single point with band energies (8 atoms, 48 k-points, with a search for the band edges over many further k-points): 8 s on 16 vCPUs (AMD EPYC).", "Together these used 23 vCPU-minutes."]}}